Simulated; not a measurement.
{"material": "Ca(111) on CoSi(110) (FeSi structure)", "family": "metal films on ceramics with which they would react", "design": {"metal": "Ca(111)", "substrate": "CoSi(110)"}, "interface": "Ca(111) on CoSi(110) (FeSi structure)", "metal_structure": "fcc", "model": "A clean film on a clean face, at 0 K. It is strained to a common cell with at least six of its atoms to a layer, and never to a smaller one or a multiple of that, even where the two lattices match, so it usually meets the face at many different sites. The work of adhesion is the work to part them, or twice the metal's surface energy if that is less. The contact angle follows from it by the Young–Dupré equation.", "method": "r²SCAN+rVV10 with PAW at 450 eV, in the DFT code. The learned potential PET-MAD searched for the face's reconstruction and the film's placing, and DFT relaxed the lowest that it found, with the ceramic's lower half held and the film's outer layers rigid. There is no dipole correction. Each material's crystal and surface energy, and an insulator's band edges, were calculated once beforehand, and aren't among this design's timed runs.", "check_against_measurements": {"summary": "This method failed its check. On 45 pairs that would react, changes in the work of adhesion were 1.3 J/m² from those of liquid drops, mostly read at second hand, where 0.45 was allowed and predicting none gives 0.94. Under half of the large changes had the right sign. The drops' works were divided by 0.78, for temperature. A real drop lies on the products of its reaction, while this film lies on the unreacted crystal. The angle was not scored, and the height and any barrier are unchecked.", "properties": {}}, "caution": "Some of these results are doubtful; see the notes after them.", "work_of_adhesion_J_per_m2": 1.12, "work_to_part_J_per_m2": 2.54, "work_to_part_before_sides_relax_J_per_m2": 2.8, "work_to_part_by_PET_MAD_J_per_m2": 2.17, "given_back_as_sides_relax_J_per_m2": {"film": 0.22, "ceramic": 0.04}, "contact_angle_degrees": 0, "metal_surface_energy_J_per_m2": 0.56, "ceramic_surface_energy_mean_of_both_faces_J_per_m2": 2.45, "first_layer_above_highest_ceramic_atom_angstrom": 1.76, "first_layer_to_nearest_ceramic_atom": {"Ca–Si": {"least_angstrom": 2.8, "mean_angstrom": 2.86, "film_atoms": 10, "film_atoms_near_the_least": 10, "near_means_within_angstrom": 0.35}, "Ca–Co": {"least_angstrom": 2.89, "mean_angstrom": 3.07, "film_atoms": 10, "film_atoms_near_the_least": 8, "near_means_within_angstrom": 0.35}}, "in_the_top_angstrom_of_a_cell_of_the_bare_face": "2 Si and 1 Co", "area_angstrom2": 135.4, "film_principal_strains": [0.0556, -0.0378], "angle_as_laid_between_film_shortest_in_plane_bond_and_face_shortest_repeat_degrees": 8.9, "k_mesh": [4, 2, 1], "crystals": ["CoSi is indexed in P213, with a = 4.376 Å, as DFT relaxed it. It started from the Crystallography Open Database's entry 1010036, which PET-MAD relaxed first."], "structure_relaxed_by_PET_MAD": {"cell_angstrom": [[-6.188, 4.376, 0.0], [-12.376, -13.127, 0.0], [0.0, 0.0, 31.329]], "elements": ["Si", "Si", "Si", "Si", "Si", "Co", "Co", "Co", "Co", "Co", "Si", "Si", "Si", "Si", "Si", "Co", "Co", "Co", "Co", "Co", "Co", "Co", "Co", "Co", "Co", "Co", "Co", "Co", "Co", "Co", "Si", "Si", "Si", "Si", "Si", "Si", "Si", "Si", "Si", "Si", "Si", "Si", "Si", "Si", "Si", "Co", "Co", "Co", "Co", "Co", "Si", "Si", "Si", "Si", "Si", "Co", "Co", "Co", "Co", "Co", "Co", "Co", "Co", "Co", "Co", "Co", "Co", "Co", "Co", "Co", "Si", "Si", "Si", "Si", "Si", "Si", "Si", "Si", "Si", "Si", "Si", "Si", "Si", "Si", "Si", "Co", "Co", "Co", "Co", "Co", "Si", "Si", "Si", "Si", "Si", "Co", "Co", "Co", "Co", "Co", "Co", "Co", "Co", "Co", "Co", "Co", "Co", "Co", "Co", "Co", "Si", "Si", "Si", "Si", "Si", "Si", "Si", "Si", "Si", "Si", "Ca", "Ca", "Ca", "Ca", "Ca", "Ca", "Ca", "Ca", "Ca", "Ca", "Ca", "Ca", "Ca", "Ca", "Ca", "Ca", "Ca", "Ca", "Ca", "Ca", "Ca", "Ca", "Ca", "Ca", "Ca", "Ca", "Ca", "Ca", "Ca", "Ca", "Ca", "Ca", "Ca", "Ca", "Ca", "Ca", "Ca", "Ca", "Ca", "Ca"], "positions_angstrom": [[-15.336, -6.095, 5.5], [-9.147, -1.719, 5.5], [-9.147, -6.095, 5.5], [-15.336, -10.471, 5.5], [-2.959, -1.719, 5.5], [-14.795, -8.262, 6.094], [-8.607, -3.887, 6.094], [-8.607, -8.262, 6.094], [-2.418, 0.489, 6.094], [-8.607, 0.489, 6.094], [-12.911, -7.01, 6.042], [-6.723, -2.634, 6.042], [-6.723, -7.01, 6.042], [-12.911, -11.386, 6.042], [-6.723, 1.741, 6.042], [-12.443, -4.866, 6.728], [-6.255, -0.49, 6.728], [-6.255, -4.866, 6.728], [-12.443, -9.242, 6.728], [-6.255, 3.885, 6.728], [-10.795, -11.379, 6.892], [-10.795, -2.628, 6.892], [-10.795, -7.004, 6.892], [-4.607, 1.748, 6.892], [-4.607, -2.628, 6.892], [-14.581, -6.088, 7.656], [-8.393, -1.712, 7.656], [-8.393, -6.088, 7.656], [-14.581, -10.463, 7.656], [-2.205, -1.712, 7.656], [-10.289, -9.143, 7.426], [-10.289, -0.392, 7.426], [-10.289, -4.767, 7.426], [-16.477, -9.143, 7.426], [-4.101, -0.392, 7.426], [-13.917, -8.329, 8.167], [-7.729, -3.953, 8.167], [-13.917, -3.953, 8.167], [-1.541, 0.422, 8.167], [-7.729, 0.422, 8.167], [-12.348, -6.151, 8.536], [-6.16, -1.776, 8.536], [-6.16, -6.151, 8.536], [-12.348, -10.527, 8.536], [-6.16, 2.6, 8.536], [-17.898, -8.279, 9.136], [-11.71, -3.904, 9.136], [-11.71, -8.279, 9.136], [-5.522, 0.472, 9.136], [-5.522, -3.904, 9.136], [-16.058, -6.968, 9.112], [-9.87, -2.592, 9.112], [-9.87, -6.968, 9.112], [-3.682, 1.784, 9.112], [-3.682, -2.592, 9.112], [-9.282, -9.207, 9.768], [-9.282, -0.456, 9.768], [-9.282, -4.831, 9.768], [-15.47, -9.207, 9.768], [-3.094, -0.456, 9.768], [-13.916, -7.019, 10.026], [-7.727, -2.646, 10.027], [-7.728, -7.021, 10.027], [-13.915, -11.396, 10.026], [-7.728, 1.73, 10.026], [-11.489, -10.466, 10.669], [-11.488, -1.719, 10.669], [-11.488, -6.093, 10.67], [-5.3, 2.658, 10.666], [-5.3, -1.718, 10.668], [-13.339, -4.78, 10.672], [-7.151, -0.406, 10.668], [-7.15, -4.782, 10.671], [-13.339, -9.154, 10.669], [-0.963, -0.405, 10.667], [-17.03, -8.333, 11.26], [-10.839, -3.961, 11.264], [-10.841, -8.335, 11.265], [-4.652, 0.416, 11.258], [-4.651, -3.963, 11.262], [-15.477, -6.139, 11.638], [-9.285, -1.768, 11.64], [-9.284, -6.142, 11.642], [-15.474, -10.519, 11.633], [-3.095, -1.768, 11.636], [-14.811, -8.278, 12.165], [-8.616, -3.906, 12.176], [-8.618, -8.28, 12.177], [-2.43, 0.471, 12.17], [-8.617, 0.47, 12.173], [-12.916, -6.952, 12.318], [-6.725, -2.578, 12.315], [-6.726, -6.954, 12.319], [-12.918, -11.324, 12.314], [-6.729, 1.799, 12.314], [-12.378, -4.823, 12.869], [-6.189, -0.445, 12.861], [-6.185, -4.825, 12.869], [-12.386, -9.193, 12.872], [-6.192, 3.93, 12.857], [-16.967, -7.045, 13.103], [-10.772, -2.673, 13.104], [-10.774, -7.047, 13.104], [-4.587, 1.706, 13.095], [-4.583, -2.672, 13.098], [-14.587, -6.067, 13.733], [-8.388, -1.697, 13.733], [-8.388, -6.072, 13.74], [-14.586, -10.448, 13.729], [-2.202, -1.696, 13.734], [-10.291, -9.192, 13.789], [-10.279, -0.439, 13.788], [-10.28, -4.817, 13.785], [-16.47, -9.193, 13.76], [-4.084, -0.436, 13.759], [-13.921, -8.273, 14.24], [-7.688, -3.908, 14.252], [-7.697, -8.279, 14.254], [-1.505, 0.477, 14.247], [-7.701, 0.473, 14.25], [-24.801, -5.969, 15.698], [-21.864, -7.798, 16.35], [-21.846, -12.099, 16.355], [-24.776, -10.345, 15.663], [-28.023, -12.05, 16.318], [-28.05, -16.456, 16.336], [-30.999, -10.337, 15.75], [-31.019, -14.758, 15.703], [-18.695, -5.924, 15.739], [-21.925, -3.321, 16.314], [-24.588, -3.779, 19.298], [-21.448, -5.854, 19.485], [-21.948, -9.998, 19.51], [-25.023, -7.836, 19.259], [-25.486, -11.814, 19.294], [-26.29, -15.551, 19.533], [-28.696, -9.703, 19.509], [-29.485, -13.539, 19.42], [-30.183, -17.364, 19.368], [-33.184, -15.008, 19.529], [-16.838, -6.583, 22.625], [-19.932, -4.395, 22.625], [-20.551, -8.333, 22.625], [-23.645, -6.145, 22.625], [-24.264, -10.083, 22.625], [-24.882, -14.021, 22.625], [-27.358, -7.895, 22.625], [-27.977, -11.833, 22.625], [-28.595, -15.772, 22.625], [-31.689, -13.584, 22.625], [-25.914, -5.999, 25.829], [-22.82, -8.187, 25.829], [-23.439, -12.125, 25.829], [-26.533, -9.937, 25.829], [-27.152, -13.876, 25.829], [-27.77, -17.814, 25.829], [-30.246, -11.688, 25.829], [-30.864, -15.626, 25.829], [-19.107, -6.437, 25.829], [-22.201, -4.249, 25.829]]}, "structure_relaxed_by_DFT": {"cell_angstrom": [[-6.188, 4.376, 0.0], [-12.376, -13.127, 0.0], [0.0, 0.0, 31.329]], "elements": ["Si", "Si", "Si", "Si", "Si", "Co", "Co", "Co", "Co", "Co", "Si", "Si", "Si", "Si", "Si", "Co", "Co", "Co", "Co", "Co", "Co", "Co", "Co", "Co", "Co", "Co", "Co", "Co", "Co", "Co", "Si", "Si", "Si", "Si", "Si", "Si", "Si", "Si", "Si", "Si", "Si", "Si", "Si", "Si", "Si", "Co", "Co", "Co", "Co", "Co", "Si", "Si", "Si", "Si", "Si", "Co", "Co", "Co", "Co", "Co", "Co", "Co", "Co", "Co", "Co", "Co", "Co", "Co", "Co", "Co", "Si", "Si", "Si", "Si", "Si", "Si", "Si", "Si", "Si", "Si", "Si", "Si", "Si", "Si", "Si", "Co", "Co", "Co", "Co", "Co", "Si", "Si", "Si", "Si", "Si", "Co", "Co", "Co", "Co", "Co", "Co", "Co", "Co", "Co", "Co", "Co", "Co", "Co", "Co", "Co", "Si", "Si", "Si", "Si", "Si", "Si", "Si", "Si", "Si", "Si", "Ca", "Ca", "Ca", "Ca", "Ca", "Ca", "Ca", "Ca", "Ca", "Ca", "Ca", "Ca", "Ca", "Ca", "Ca", "Ca", "Ca", "Ca", "Ca", "Ca", "Ca", "Ca", "Ca", "Ca", "Ca", "Ca", "Ca", "Ca", "Ca", "Ca", "Ca", "Ca", "Ca", "Ca", "Ca", "Ca", "Ca", "Ca", "Ca", "Ca"], "positions_angstrom": [[-15.336, -6.095, 5.5], [-9.147, -1.719, 5.5], [-9.147, -6.095, 5.5], [-15.336, -10.471, 5.5], [-2.959, -1.719, 5.5], [-14.795, -8.262, 6.094], [-8.607, -3.887, 6.094], [-8.607, -8.262, 6.094], [-2.418, 0.489, 6.094], [-8.607, 0.489, 6.094], [-12.911, -7.01, 6.042], [-6.723, -2.634, 6.042], [-6.723, -7.01, 6.042], [-12.911, -11.386, 6.042], [-6.723, 1.741, 6.042], [-12.443, -4.866, 6.728], [-6.255, -0.49, 6.728], [-6.255, -4.866, 6.728], [-12.443, -9.242, 6.728], [-6.255, 3.885, 6.728], [-10.795, -11.379, 6.892], [-10.795, -2.628, 6.892], [-10.795, -7.004, 6.892], [-4.607, 1.748, 6.892], [-4.607, -2.628, 6.892], [-14.581, -6.088, 7.656], [-8.393, -1.712, 7.656], [-8.393, -6.088, 7.656], [-14.581, -10.463, 7.656], [-2.205, -1.712, 7.656], [-10.289, -9.143, 7.426], [-10.289, -0.392, 7.426], [-10.289, -4.767, 7.426], [-16.477, -9.143, 7.426], [-4.101, -0.392, 7.426], [-13.917, -8.329, 8.167], [-7.729, -3.953, 8.167], [-13.917, -3.953, 8.167], [-1.541, 0.422, 8.167], [-7.729, 0.422, 8.167], [-12.348, -6.151, 8.536], [-6.16, -1.776, 8.536], [-6.16, -6.151, 8.536], [-12.348, -10.527, 8.536], [-6.16, 2.6, 8.536], [-17.898, -8.279, 9.136], [-11.71, -3.904, 9.136], [-11.71, -8.279, 9.136], [-5.522, 0.472, 9.136], [-5.522, -3.904, 9.136], [-16.058, -6.968, 9.112], [-9.87, -2.592, 9.112], [-9.87, -6.968, 9.112], [-3.682, 1.784, 9.112], [-3.682, -2.592, 9.112], [-9.282, -9.207, 9.768], [-9.282, -0.456, 9.768], [-9.282, -4.831, 9.768], [-15.47, -9.207, 9.768], [-3.094, -0.456, 9.768], [-13.917, -7.011, 10.04], [-7.729, -2.637, 10.04], [-7.73, -7.012, 10.04], [-13.917, -11.387, 10.04], [-7.73, 1.74, 10.039], [-11.488, -10.47, 10.675], [-11.489, -1.722, 10.674], [-11.488, -6.096, 10.676], [-5.299, 2.655, 10.672], [-5.3, -1.721, 10.673], [-13.342, -4.777, 10.668], [-7.154, -0.404, 10.664], [-7.154, -4.779, 10.667], [-13.341, -9.153, 10.666], [-0.966, -0.403, 10.664], [-17.032, -8.333, 11.257], [-10.844, -3.96, 11.265], [-10.844, -8.334, 11.263], [-4.655, 0.415, 11.259], [-4.655, -3.962, 11.263], [-15.488, -6.146, 11.628], [-9.304, -1.775, 11.626], [-9.302, -6.148, 11.63], [-15.483, -10.526, 11.625], [-3.112, -1.773, 11.627], [-14.822, -8.282, 12.159], [-8.633, -3.908, 12.164], [-8.634, -8.282, 12.164], [-2.442, 0.468, 12.164], [-8.634, 0.468, 12.157], [-12.922, -6.949, 12.319], [-6.73, -2.578, 12.314], [-6.732, -6.952, 12.319], [-12.922, -11.326, 12.318], [-6.733, 1.798, 12.315], [-12.389, -4.818, 12.878], [-6.2, -0.442, 12.87], [-6.197, -4.821, 12.872], [-12.391, -9.193, 12.874], [-6.199, 3.93, 12.864], [-16.962, -7.065, 13.121], [-10.772, -2.692, 13.128], [-10.774, -7.066, 13.127], [-4.583, 1.686, 13.112], [-4.583, -2.692, 13.121], [-14.602, -6.071, 13.715], [-8.409, -1.701, 13.703], [-8.41, -6.072, 13.714], [-14.597, -10.452, 13.718], [-2.223, -1.701, 13.712], [-10.294, -9.204, 13.78], [-10.292, -0.452, 13.794], [-10.294, -4.828, 13.791], [-16.471, -9.202, 13.746], [-4.097, -0.443, 13.774], [-13.93, -8.268, 14.234], [-7.727, -3.897, 14.234], [-7.74, -8.268, 14.238], [-1.537, 0.47, 14.239], [-7.754, 0.469, 14.227], [-24.792, -6.006, 15.624], [-21.85, -7.744, 16.372], [-21.864, -12.0, 16.342], [-24.814, -10.313, 15.659], [-28.061, -11.911, 16.276], [-28.086, -16.37, 16.317], [-31.046, -10.299, 15.719], [-31.06, -14.692, 15.722], [-18.681, -5.949, 15.696], [-21.936, -3.314, 16.304], [-24.634, -3.798, 19.212], [-21.464, -5.826, 19.493], [-21.985, -9.972, 19.529], [-25.054, -7.826, 19.22], [-25.522, -11.81, 19.276], [-26.197, -15.614, 19.479], [-28.701, -9.681, 19.471], [-29.41, -13.596, 19.376], [-30.199, -17.396, 19.314], [-33.175, -15.002, 19.49], [-16.836, -6.572, 22.603], [-19.93, -4.384, 22.603], [-20.548, -8.323, 22.603], [-23.643, -6.135, 22.603], [-24.261, -10.073, 22.603], [-24.88, -14.011, 22.603], [-27.355, -7.885, 22.603], [-27.974, -11.823, 22.603], [-28.593, -15.761, 22.603], [-31.687, -13.573, 22.603], [-25.912, -5.989, 25.806], [-22.818, -8.177, 25.806], [-23.436, -12.115, 25.806], [-26.53, -9.927, 25.806], [-27.149, -13.865, 25.806], [-27.768, -17.803, 25.806], [-30.243, -11.677, 25.806], [-30.862, -15.615, 25.806], [-19.105, -6.426, 25.806], [-22.199, -4.239, 25.806]]}, "work_of_adhesion_is_capped": "The calculated work to part is larger than the metal's own work of cohesion, so the work of adhesion is the latter. The work to part is the interface's, and a margin of under about 0.1 J/m² doesn't settle which would break first.", "notes_on_the_results": {"warnings": ["The first layer's atoms have moved sideways against one another by 1.1 Å in rms, so that layer has turned or rearranged under the rest of the film, and the results are for that structure. In PET-MAD this placing takes 2.17 J/m² to part, against a median of 2.17 for all 16.", "Relaxed from where they part, the two sides would give 2.60 J/m². The work to part is less, since a side lies lower when it's relaxed as it was first made.", "By PET-MAD's energies of known phases, these two would react, by 0.15 eV an atom. This is their contact before any new phase has grown."]}, "run_times": ["search of a film's placings with PET-MAD (160 atoms): 259 s on 16 vCPUs (AMD EPYC).", "r²SCAN+rVV10 relaxation of a slab, 5 runs (40 to 160 atoms): 35 to 1,694 s each on 16 vCPUs (AMD EPYC, Intel Xeon)."]}